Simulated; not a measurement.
{"material": "Cd(0001) on Sc₂Si₂O₇(111) (thortveitite structure)", "family": "metal films on oxides and halides", "design": {"metal": "Cd(0001)", "substrate": "Sc2Si2O7(111)"}, "interface": "Cd(0001) on Sc₂Si₂O₇(111) (thortveitite structure)", "metal_structure": "hcp", "model": "A clean film on a clean face, at 0 K. It is strained to a common cell with at least six of its atoms to a layer, and never to a smaller one or a multiple of that, even where the two lattices match, so it usually meets the face at many different sites. The work of adhesion is the work to part them, or twice the metal's surface energy if that is less. The contact angle follows from it by the Young–Dupré equation.", "method": "r²SCAN+rVV10 with PAW at 450 eV, in the DFT code. The learned potential PET-MAD searched for the face's reconstruction and the film's placing, and DFT relaxed the lowest that it found, with the ceramic's lower half held and the film's outer layers rigid. There is no dipole correction. Each material's crystal and surface energy, and an insulator's band edges, were calculated once beforehand, and aren't among this design's timed runs.", "check_against_measurements": {"summary": "The work of adhesion was compared with published wetting, mostly read at second hand (Harding 1970, Ogino 1973, Li 1992, Gladkikh 2015, and others). Nearly all is of liquid drops, whose works were divided by 0.78, the median ratio of the liquids' measured tensions to the calculated surface energies. On 46 pairs, changes were 0.73 J/m² off, against 0.84 for predicting none, but changes of substrate alone were no better than predicting none, and Fe, Co and Ni on silica came out about 1 J/m² too low. So the least change is supported only for a change of metal. A single contact angle, fitted to all pairs, does better, at 0.60. Pairs that reacted in the laboratory were left out, though some are allowed here, such as Ti on MgO. The angle was not scored, and the height and the barrier are unchecked. Three pairs that were found later, on Y₂O₃ and BaTiO₃, were missed by 0.4 to 0.6 J/m², and leave those figures nearly as they are. Only 16 of the listed crystals were compared, so the rest are unchecked, as are films of Sb, Bi and compounds.", "properties": {"work of adhesion": {"bar": "missed, with an error in a change of 0.73 J/m² where at most 0.45 was allowed, and 73% of signs right where 80% were needed", "least_change_taken_as_resolved": "0.8 J/m²"}}, "failed": {"a work of adhesion's change between two substrates": "an error in a change of 0.68 J/m², against a bar of 0.45 and 0.60 for predicting no change"}}, "work_of_adhesion_J_per_m2": 0.49, "work_to_part_J_per_m2": 0.49, "work_to_part_before_sides_relax_J_per_m2": 0.57, "work_to_part_by_PET_MAD_J_per_m2": 0.31, "given_back_as_sides_relax_J_per_m2": {"film": 0.03, "ceramic": 0.04}, "contact_angle_degrees": 86, "metal_surface_energy_J_per_m2": 0.46, "ceramic_surface_energy_mean_of_both_faces_J_per_m2": 1.45, "first_layer_above_highest_ceramic_atom_angstrom": 2.58, "first_layer_to_nearest_ceramic_atom": {"Cd–O": {"least_angstrom": 2.49, "mean_angstrom": 3.27, "film_atoms": 11, "film_atoms_near_the_least": 4, "near_means_within_angstrom": 0.35}, "Cd–Sc": {"least_angstrom": 3.32, "mean_angstrom": 3.91, "film_atoms": 11, "film_atoms_near_the_least": 5, "near_means_within_angstrom": 0.35}, "Cd–Si": {"least_angstrom": 3.54, "mean_angstrom": 4.06, "film_atoms": 11, "film_atoms_near_the_least": 4, "near_means_within_angstrom": 0.35}}, "in_the_top_angstrom_of_a_cell_of_the_bare_face": "4 O, 1 Sc and 1 Si", "area_angstrom2": 80.3, "film_principal_strains": [0.0081, -0.0508], "angle_as_laid_between_film_shortest_in_plane_bond_and_face_shortest_repeat_degrees": 13.5, "k_mesh": [4, 3, 1], "electron_barrier_with_HSE06_edges_eV": 1.78, "ceramic_HSE06_gap_on_its_mesh_eV": 6.42, "barrier_range_over_the_middle_atoms_eV": 0.45, "barrier_definition": "The bulk's HSE06 conduction edge, lined up on the electrostatic potential at the slab's middle atoms, less the slab's r²SCAN+rVV10 Fermi level. The range is the span of those atoms' line-ups. That span is between single sites of a thin, relaxed slab, and isn't the mean's error. In 173 test designs the innermost atoms alone moved the mean by at most about 0.25 eV.", "bulk_HSE06_and_r2SCAN_edges_seconds_on_16_CPUs": 15, "crystals": ["Sc₂Si₂O₇ is indexed in C2/m, with a = 6.503 Å, b = 8.477 Å, c = 4.677 Å, β = 102.8°, as DFT relaxed it. It started from the Crystallography Open Database's entry 1528085, which PET-MAD relaxed first."], "structure_relaxed_by_PET_MAD": {"cell_angstrom": [[-0.755, 7.52, 0.0], [-10.684, 0.0, 0.0], [0.0, 0.0, 30.822]], "elements": ["O", "O", "O", "O", "Sc", "Sc", "Si", "Si", "O", "O", "O", "O", "O", "O", "Si", "Si", "Sc", "Sc", "O", "O", "O", "O", "O", "O", "O", "O", "Sc", "Sc", "Si", "Si", "O", "O", "O", "O", "O", "O", "Si", "Si", "Sc", "Sc", "O", "O", "O", "O", "O", "O", "O", "O", "Sc", "Sc", "Si", "Si", "O", "O", "O", "O", "O", "O", "Si", "Si", "Sc", "Sc", "O", "O", "O", "O", "Cd", "Cd", "Cd", "Cd", "Cd", "Cd", "Cd", "Cd", "Cd", "Cd", "Cd", "Cd", "Cd", "Cd", "Cd", "Cd", "Cd", "Cd", "Cd", "Cd", "Cd", "Cd", "Cd", "Cd", "Cd", "Cd", "Cd", "Cd", "Cd", "Cd", "Cd", "Cd", "Cd", "Cd", "Cd", "Cd", "Cd", "Cd", "Cd", "Cd", "Cd", "Cd", "Cd", "Cd"], "positions_angstrom": [[-4.269, 7.024, 5.5], [-9.61, 7.024, 5.5], [-5.11, 3.63, 5.749], [-10.452, 3.63, 5.749], [-3.671, 4.913, 6.073], [-9.013, 4.913, 6.073], [-2.373, 0.264, 6.412], [-7.715, 0.264, 6.412], [-2.225, 6.454, 6.745], [-7.567, 6.454, 6.745], [-1.096, 1.321, 6.229], [-6.438, 1.321, 6.229], [-2.317, 3.629, 6.473], [-7.658, 3.629, 6.473], [-0.884, 2.968, 6.692], [-6.226, 2.968, 6.692], [-5.749, 7.149, 7.118], [-11.091, 7.149, 7.118], [-3.381, 0.955, 7.489], [-8.723, 0.955, 7.489], [-4.65, 5.547, 7.778], [-9.992, 5.547, 7.778], [-5.74, 2.961, 8.274], [-0.398, 2.961, 8.274], [-0.147, 0.275, 9.023], [-5.489, 0.275, 9.023], [-4.093, 1.953, 9.075], [-9.435, 1.953, 9.075], [-4.029, 5.262, 9.255], [-9.371, 5.262, 9.255], [-3.136, 3.898, 9.331], [-8.478, 3.898, 9.331], [-3.083, 6.495, 9.672], [-8.424, 6.495, 9.672], [-2.252, 1.536, 10.102], [-7.594, 1.537, 10.104], [-1.36, 0.182, 10.085], [-6.702, 0.183, 10.091], [-1.336, 3.42, 10.116], [-6.681, 3.423, 10.113], [-5.304, 5.11, 10.279], [-10.644, 5.107, 10.278], [-5.018, 2.432, 11.028], [-10.352, 2.428, 11.037], [-1.506, 7.362, 11.572], [-6.857, 7.373, 11.592], [-2.034, 4.389, 11.805], [-7.383, 4.398, 11.8], [-5.781, 5.729, 12.156], [-11.115, 5.732, 12.155], [-4.598, 2.43, 12.615], [-9.934, 2.427, 12.627], [-3.227, 1.697, 12.937], [-8.554, 1.707, 12.959], [-4.34, 4.057, 13.083], [-9.692, 4.058, 13.08], [-3.942, 6.417, 12.544], [-9.279, 6.429, 12.555], [-3.048, 5.079, 12.864], [-8.398, 5.08, 12.865], [-1.841, 0.446, 13.254], [-7.166, 0.462, 13.291], [-0.42, 1.83, 13.572], [-5.765, 1.882, 13.592], [-1.912, 5.806, 13.815], [-7.272, 5.78, 13.845], [-19.631, 9.772, 16.656], [-21.779, 11.775, 16.802], [-16.814, 10.31, 15.945], [-18.898, 12.516, 16.284], [-21.126, 14.546, 16.719], [-11.768, 9.112, 15.992], [-13.942, 11.06, 16.83], [-16.095, 13.04, 16.85], [-17.478, 7.695, 17.017], [-13.261, 13.807, 16.26], [-14.63, 8.328, 16.551], [-17.909, 9.295, 19.63], [-20.038, 11.33, 19.536], [-15.064, 9.954, 19.522], [-17.214, 12.011, 19.643], [-19.366, 14.06, 19.734], [-20.764, 8.603, 19.517], [-12.207, 10.643, 19.675], [-14.356, 12.696, 19.619], [-16.493, 14.749, 19.615], [-22.206, 13.39, 19.552], [-12.903, 7.912, 19.584], [-19.612, 9.759, 22.536], [-21.76, 11.81, 22.536], [-16.766, 10.442, 22.536], [-18.915, 12.493, 22.536], [-21.064, 14.544, 22.536], [-11.773, 9.075, 22.536], [-13.921, 11.126, 22.536], [-16.07, 13.177, 22.536], [-17.463, 7.708, 22.536], [-13.225, 13.86, 22.536], [-14.618, 8.391, 22.536], [-17.947, 9.303, 25.322], [-20.096, 11.354, 25.322], [-15.102, 9.986, 25.322], [-17.25, 12.037, 25.322], [-19.399, 14.088, 25.322], [-20.792, 8.619, 25.322], [-12.257, 10.67, 25.322], [-14.405, 12.721, 25.322], [-16.554, 14.772, 25.322], [-22.244, 13.405, 25.322], [-12.954, 7.936, 25.322]]}, "structure_relaxed_by_DFT": {"cell_angstrom": [[-0.755, 7.52, 0.0], [-10.684, 0.0, 0.0], [0.0, 0.0, 30.822]], "elements": ["O", "O", "O", "O", "Sc", "Sc", "Si", "Si", "O", "O", "O", "O", "O", "O", "Si", "Si", "Sc", "Sc", "O", "O", "O", "O", "O", "O", "O", "O", "Sc", "Sc", "Si", "Si", "O", "O", "O", "O", "O", "O", "Si", "Si", "Sc", "Sc", "O", "O", "O", "O", "O", "O", "O", "O", "Sc", "Sc", "Si", "Si", "O", "O", "O", "O", "O", "O", "Si", "Si", "Sc", "Sc", "O", "O", "O", "O", "Cd", "Cd", "Cd", "Cd", "Cd", "Cd", "Cd", "Cd", "Cd", "Cd", "Cd", "Cd", "Cd", "Cd", "Cd", "Cd", "Cd", "Cd", "Cd", "Cd", "Cd", "Cd", "Cd", "Cd", "Cd", "Cd", "Cd", "Cd", "Cd", "Cd", "Cd", "Cd", "Cd", "Cd", "Cd", "Cd", "Cd", "Cd", "Cd", "Cd", "Cd", "Cd", "Cd", "Cd"], "positions_angstrom": [[-4.269, 7.024, 5.5], [-9.61, 7.024, 5.5], [-5.11, 3.63, 5.749], [-10.452, 3.63, 5.749], [-3.671, 4.913, 6.073], [-9.013, 4.913, 6.073], [-2.373, 0.264, 6.412], [-7.715, 0.264, 6.412], [-2.225, 6.454, 6.745], [-7.567, 6.454, 6.745], [-1.096, 1.321, 6.229], [-6.438, 1.321, 6.229], [-2.317, 3.629, 6.473], [-7.658, 3.629, 6.473], [-0.884, 2.968, 6.692], [-6.226, 2.968, 6.692], [-5.749, 7.149, 7.118], [-11.091, 7.149, 7.118], [-3.381, 0.955, 7.489], [-8.723, 0.955, 7.489], [-4.65, 5.547, 7.778], [-9.992, 5.547, 7.778], [-5.74, 2.961, 8.274], [-0.398, 2.961, 8.274], [-0.147, 0.275, 9.023], [-5.489, 0.275, 9.023], [-4.093, 1.953, 9.075], [-9.435, 1.953, 9.075], [-4.029, 5.262, 9.255], [-9.371, 5.262, 9.255], [-3.136, 3.898, 9.331], [-8.478, 3.898, 9.331], [-3.083, 6.495, 9.672], [-8.424, 6.495, 9.672], [-2.245, 1.541, 10.062], [-7.589, 1.541, 10.064], [-1.36, 0.182, 10.098], [-6.701, 0.183, 10.106], [-1.331, 3.426, 10.139], [-6.675, 3.428, 10.135], [-5.312, 5.115, 10.262], [-10.652, 5.113, 10.263], [-5.009, 2.423, 10.982], [-10.345, 2.42, 10.997], [-1.51, 7.371, 11.574], [-6.858, 7.376, 11.59], [-2.018, 4.393, 11.789], [-7.372, 4.4, 11.78], [-5.773, 5.746, 12.177], [-11.107, 5.751, 12.176], [-4.577, 2.403, 12.572], [-9.91, 2.403, 12.587], [-3.196, 1.667, 12.838], [-8.525, 1.677, 12.87], [-4.323, 4.031, 13.033], [-9.672, 4.034, 13.04], [-3.926, 6.403, 12.548], [-9.266, 6.416, 12.562], [-3.033, 5.064, 12.861], [-8.381, 5.068, 12.861], [-1.832, 0.438, 13.319], [-7.154, 0.457, 13.369], [-0.4, 1.82, 13.523], [-5.748, 1.859, 13.527], [-1.878, 5.796, 13.787], [-7.226, 5.775, 13.802], [-19.558, 9.786, 16.454], [-21.7, 11.82, 16.514], [-16.722, 10.416, 16.05], [-18.835, 12.512, 16.258], [-21.027, 14.565, 16.428], [-11.702, 9.125, 16.003], [-13.875, 11.107, 16.568], [-16.022, 13.141, 16.549], [-17.403, 7.722, 16.681], [-13.176, 13.848, 16.274], [-14.569, 8.384, 16.412], [-17.912, 9.286, 19.298], [-20.052, 11.323, 19.299], [-15.065, 9.958, 19.291], [-17.212, 12.003, 19.324], [-19.366, 14.051, 19.32], [-20.764, 8.591, 19.218], [-12.208, 10.631, 19.287], [-14.36, 12.698, 19.273], [-16.497, 14.742, 19.294], [-22.21, 13.378, 19.273], [-12.906, 7.912, 19.305], [-19.62, 9.742, 22.093], [-21.768, 11.793, 22.093], [-16.775, 10.426, 22.093], [-18.923, 12.477, 22.093], [-21.072, 14.528, 22.093], [-11.781, 9.058, 22.093], [-13.93, 11.109, 22.093], [-16.078, 13.16, 22.093], [-17.471, 7.691, 22.093], [-13.233, 13.844, 22.093], [-14.626, 8.375, 22.093], [-17.955, 9.286, 24.878], [-20.104, 11.337, 24.878], [-15.11, 9.97, 24.878], [-17.259, 12.021, 24.878], [-19.407, 14.072, 24.878], [-20.8, 8.603, 24.878], [-12.265, 10.654, 24.878], [-14.414, 12.704, 24.878], [-16.562, 14.756, 24.878], [-22.252, 13.388, 24.878], [-12.962, 7.919, 24.878]]}, "run_times": ["search of a film's placings with PET-MAD (110 atoms): 112 s on 16 vCPUs (AMD EPYC).", "r²SCAN+rVV10 relaxation of a slab, 5 runs (44 to 110 atoms): 101 to 538 s each on 16 vCPUs (AMD EPYC, Intel Xeon).", "r²SCAN+rVV10 levels of a slab (110 atoms): 136 s on 16 vCPUs (AMD EPYC)."]}